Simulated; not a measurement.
{"formula": "Sr3MgSb2O9", "space_group": "P-3m1", "property": "Seebeck coefficient against doping and temperature", "of": {"carriers": "holes"}, "method": {"name": "Boltzmann equation at a constant relaxation time, on r²SCAN's bands with spin–orbit coupling", "program": "The DFT code and BoltzTraP2 26.3.1", "known_error": "In our only tests with gaps over 1 eV in r²SCAN, on three oxides and TiCoSb, whose gaps reach 2.2 eV, it fell short of all 14 measured coefficients, typically by a third."}, "notes": ["BoltzTraP2 interpolated the bands from 177 k-points that symmetry leaves distinct, and misses further points near the edges by about 1 meV.", "Each mass is that of one parabolic band with as many holes and the same conductivity or Seebeck coefficient.", "The values without an axis are for grains of all orientations side by side.", "While one sign of carrier conducts, the coefficient depends on how the relaxation time changes with energy, and not on its length. The second set of values has scattering in proportion to the density of states, which in doped crystals missed measurements by more, nearly always falling short, and sometimes had the wrong sign.", "Doping only moves the Fermi level in the static crystal's bands, which is crude at 10²¹ per cm³. Phonon drag and polarons are left out, and whether the crystal can be so doped or so heated isn't calculated.", "The remaining notes are on the crystal's structure and ground state.", "The gap in r²SCAN is typically 20 to 30% too narrow, by our tests."], "caution": "Some of these results are doubtful; see the notes after them.", "structure": {"cell": {"a": 5.638, "c": 6.935}, "sites": [["Sr", "1a", 0, 0, 0], ["Sr", "2d", "1/3", "2/3", 0.3481], ["Mg", "1b", 0, 0, 0.5], ["Sb", "2d", "1/3", "2/3", 0.8264], ["O", "3e", 0.5, 0, 0], ["O", "6i", 0.1687, 0.8313, 0.674]], "relaxed_in": "r²SCAN", "starting_structure": "a calculated one from the Alexandria database"}, "values": {"net_doping_per_cm3": [1e+18, 1e+19, 1e+20, 1e+21], "seebeck_coefficient_microvolt_per_K": {"300 K": [700, 502, 312, 145], "600 K": [793, 594, 397, 204], "900 K": [832, 634, 435, 238]}, "seebeck_coefficient_with_scattering_by_density_of_states_microvolt_per_K": {"300 K": [556, 360, 188, 95], "600 K": [717, 519, 326, 162], "900 K": [784, 586, 389, 202]}, "seebeck_coefficient_by_axis_microvolt_per_K": {"a": {"300 K": [696, 499, 311, 147], "600 K": [796, 598, 401, 208], "900 K": [837, 639, 441, 244]}, "c": {"300 K": [708, 510, 316, 140], "600 K": [784, 585, 387, 192], "900 K": [817, 619, 420, 222]}}, "conductivity_over_relaxation_time_1e18_per_ohm_m_s": {"300 K": [0.015, 0.15, 1.5, 14], "600 K": [0.013, 0.13, 1.3, 13], "900 K": [0.012, 0.12, 1.2, 12]}, "conductivity_over_relaxation_time_by_axis_1e18_per_ohm_m_s": {"a": {"300 K": [0.016, 0.16, 1.5, 15], "600 K": [0.014, 0.14, 1.4, 14], "900 K": [0.013, 0.13, 1.3, 13]}, "c": {"300 K": [0.013, 0.13, 1.3, 13], "600 K": [0.012, 0.12, 1.2, 11], "900 K": [0.01, 0.1, 1.0, 9.5]}}, "fermi_level_below_the_valence_band_top_eV": {"300 K": [-0.12, -0.06, 0.0, 0.08], "600 K": [-0.33, -0.21, -0.09, 0.05], "900 K": [-0.55, -0.38, -0.2, 0.0]}, "conductivity_mass_in_electron_masses": {"300 K": [1.9, 1.9, 1.9, 2.0], "600 K": [2.1, 2.1, 2.1, 2.2], "900 K": [2.3, 2.3, 2.3, 2.4]}, "seebeck_mass_in_electron_masses": {"300 K": [4.9, 5.0, 5.2, 5.8], "600 K": [5.1, 5.1, 5.1, 5.0], "900 K": [4.6, 4.6, 4.6, 4.4]}, "highest_power_factor_over_relaxation_time_1e10_W_per_m_K2_s": {"300 K": 30, "600 K": 54, "900 K": 67}, "doping_at_that_power_factor_per_cm3": {"300 K": 1e+21, "600 K": 1e+21, "900 K": 1e+21}, "seebeck_coefficient_at_that_power_factor_microvolt_per_K": {"300 K": 145, "600 K": 204, "900 K": 238}, "gap_of_these_bands_eV": 2.04}, "ground_state": {"method": "r²SCAN", "program": "dft", "energy_above_hull_meV_per_atom": 0, "magnetic_order": "none"}, "notes_on_the_results": {"notes": ["The bands have a gap of 2.04 eV, against a gap of 2.04 eV without spin–orbit coupling.", "Within 0.3 eV of their top, the valence bands have maxima at A (one valley), at A (one valley, 0.04 eV lower) and at A (one valley, 0.05 eV lower). Valleys with a barrier of under 15 meV between them count as one.", "The highest power factor is sought among the dopings of 10¹⁷ to 10²¹ per cm³ that give the coefficient the carriers' own sign, and leave the Fermi level within 0.5 eV of the gap. At 300, 600 and 900 K it is still rising at one of those limits."]}, "run_times": {"this_property": ["r²SCAN+SOC single point with band energies, 3 runs (15 atoms, 4×4×4 k-mesh): from 9 s (bands at 18 k-points) to 38 s (bands at 157 k-points) on 16 vCPUs (AMD EPYC), summing to 59 s.", "BoltzTraP2, band interpolation and Boltzmann transport (15 atoms, 10 bands, 177 irreducible k-points): 6 s on 4 vCPUs (AMD EPYC).", "BoltzTraP2, band interpolation and search for valleys (15 atoms, 10 bands, 177 irreducible k-points): 3 s on 4 vCPUs (AMD EPYC).", "Together these used 16 vCPU-minutes."]}}